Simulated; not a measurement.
{"formula": "In4SnBi", "space_group": "Pmma", "property": "Mössbauer parameters", "of": {"nucleus": "119Sn"}, "method": {"name": "r²SCAN", "program": "dft", "known_error": "In our tests its isomer shifts missed 27 measured ones by 0.12 mm/s on average, and its splittings were typically a quarter off, and too large for tin(II)."}, "notes": ["The parameters are for atoms at rest. Velocities are for the γ ray of 23.87 keV. The splitting has the sign of eQVzz, for the excited level's tabulated quadrupole moment Q of −132 mb (Stone, IAEA, INDC(NDS)-0833, 2021).", "The isomer shift is against CaSnO₃ or SnO₂, from the density at the nucleus by a straight line that is fitted to the measured shifts of 27 sites. How well it ranks similar crystals hasn't been tested.", "Spin–orbit coupling is left out, which can move the gradients at and beside In, Sn and Bi. In our tests it moved some heavy elements' by next to nothing, and Bi's in Bi₂Se₃ by over half.", "The remaining notes are on the crystal's structure and ground state.", "r²SCAN puts grey tin, the reference for Sn, about 0.1 eV per atom too far below white tin, the metal (against the real difference in Mehl et al., arXiv:2010.07168). So a metal's formation energy can be about 0.1 eV too high for each Sn atom, as our fit to measured intermetallics also finds, with a wide scatter. That changes its energy above the hull only where elemental Sn is a competing phase."], "values": {"sites": {"Sn": {"isomer_shift_mm_per_s": 2.51, "quadrupole_splitting_mm_per_s": 1.22, "Vzz_1e21_V_per_m2": -14.4, "asymmetry": 0.34, "Vzz_axis": "along c (towards a neighbouring In)"}}}, "structure": {"cell": {"a": 6.643, "b": 5.513, "c": 9.189}, "sites": [["In", "2e", 0.25, 0, -0.0012], ["In", "2e", 0.25, 0, 0.6674], ["In", "4j", 0.008, 0.5, 0.6706], ["Sn", "2b", 0, 0.5, 0], ["Bi", "2e", 0.25, 0, 0.3355]], "relaxed_in": "r²SCAN", "starting_structure": "a calculated one from the Alexandria database"}, "ground_state": {"method": "r²SCAN", "program": "dft", "energy_above_hull_meV_per_atom": 44, "magnetic_order": "none"}, "notes_on_the_results": {"notes": ["By Löwdin's projections, Sn's valence shell holds 1.48 s and 2.45 p electrons, of which the p orbital along the axis of Vzz holds 0.92 electrons, and the two across it 0.76 each on average. These counts move charge from anions to cations, so they compare only between sites with like neighbours, and to about 0.03 electron. In our tests an imbalance of under 0.2 electron followed the gradient poorly. In a few test crystals an s electron was worth about +3.6 mm/s of shift, and a p electron −0.4."]}, "run_times": {"this_property": ["r²SCAN single point with electric field gradients, 2 runs (12 atoms): 9 s (280 k-points) and 18 s (560 k-points) on 16 vCPUs (Intel Xeon).", "r²SCAN single point (12 atoms, 280 k-points): 18 s on 16 vCPUs (Intel Xeon).", "Together these used 12 vCPU-minutes."]}}